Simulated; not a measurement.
{"formula": "BaSnSeS", "space_group": "P6_3mc", "property": "electric field gradients and quadrupole couplings", "method": {"name": "r²SCAN+rVV10", "program": "dft", "known_error": "In our tests on 74 crystals, 83 quadrupole couplings of various elements lay typically 10% from the measured ones, and within 25% four times in five, though small ones can be far off."}, "notes": ["The gradients are for atoms at rest. Vzz is the tensor's principal value of largest size. A coupling is the size of eQVzz/h, for the isotope's tabulated quadrupole moment Q (Stone, IAEA, INDC(NDS)-0833, 2021).", "Spin–orbit coupling is left out, which can move the gradients at and beside Sn. In our tests it moved some heavy elements' by next to nothing, and Bi's in Bi₂Se₃ by over half."], "caution": "The crystal's structure or ground state is in some doubt; see the notes after the results.", "structure": {"cell": {"a": 5.077, "c": 11.851}, "sites": [["Ba", "2b", "1/3", "2/3", 0], ["Sn", "2a", 0, 0, 0.2239], ["Se", "2b", "1/3", "2/3", 0.6984], ["S", "2a", 0, 0, 0.4322]], "relaxed_in": "r²SCAN+rVV10", "starting_structure": "a calculated one from the Alexandria database"}, "values": {"sites": {"Ba": {"Vzz_1e21_V_per_m2": 9.07, "asymmetry": 0.0, "isotope": "137Ba", "quadrupole_coupling_size_MHz": 51.7, "highest_NQR_line_MHz": 25.9}, "Sn": {"Vzz_1e21_V_per_m2": -18.5, "asymmetry": 0.0}, "Se": {"Vzz_1e21_V_per_m2": -20.7, "asymmetry": 0.0}, "S": {"Vzz_1e21_V_per_m2": 8.68, "asymmetry": 0.0, "Vzz_axis": "along c (towards a neighbouring Sn)", "isotope": "33S", "quadrupole_coupling_size_MHz": 14.6, "highest_NQR_line_MHz": 7.28}}}, "ground_state": {"method": "r²SCAN+rVV10", "program": "dft", "energy_above_hull_meV_per_atom": 147, "magnetic_order": "none"}, "notes_on_the_results": {"notes": ["By Löwdin's projections, S's p orbital along the axis of Vzz holds 1.42 electrons, and the two across it 1.67 each on average. These counts move charge from anions to cations, so they compare only between sites with like neighbours, and to about 0.03 electron. In our tests such counts followed large changes of a gradient, but not always those of about 10%.", "The remaining notes are on the crystal's structure and ground state.", "At its size, the gap in r²SCAN+rVV10 is typically 20 to 40% too narrow, by our tests, and can be under half the real one."]}, "run_times": {"this_property": ["r²SCAN+rVV10 single point with electric field gradients (8 atoms, 256 k-points): 22 s on 4 vCPUs (Intel Xeon).", "r²SCAN+rVV10 single point (8 atoms, 256 k-points): 26 s on 4 vCPUs (Intel Xeon).", "Together these used 3.2 vCPU-minutes."]}}